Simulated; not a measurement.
{"formula": "Ba3NiNb2O9", "space_group": "P-3m1", "property": "surface energy and band edges", "of": {"face": "(1 0 -1 1)", "terminations": ["half a plane of NiO2, with BaO at 0.69 Å beneath it as cut", "half a plane of NiO2, with BaO at 0.69 Å beneath it as cut"]}, "method": {"name": "r²SCAN+U (U = 2.4 eV on Ni) on a slab, with HSE06 for the band edges that are marked so", "program": "dft", "known_error": "Magnets with a gap are untested, and on ten faces of other crystals ionisation energies were on average 0.8 eV too low in r²SCAN and 0.4 eV off in HSE06, and up to 1.7 and 1.1 too low. No slab in those tests had a U."}, "notes": ["The slab was started in the crystal's magnetic order, and no other was tried at the face.", "The band edges are the crystal's own, and leave out the face's states in the gap, which either side may hold.", "The moments are sizes, for each element's outermost atoms, however deep those lie. Each is within a sphere whose radius is about 0.4 of its atom's shortest bond, so a change in that bond at the face changes the value by that alone.", "The cut leaves half of one plane on each side, and a face that ends in a whole plane can have very different values.", "The cut breaks 24.0 Ba–O (2.87 to 2.90 Å), 6.0 Ni–O (2.11 Å) and 4.0 Nb–O (2.09 Å) bonds per nm², for the two new faces together.", "The slab's two sides end in the same planes, but their atoms may lie differently, so its energy and stress are their means, and any pair of numbers has one for each.", "With a U, the d or f electrons at a face may have several states, and no other was sought.", "The slab is bare and stoichiometric. A learned potential (PET-OMat) chose its cut and starting positions, from which r²SCAN+U relaxed it, with its middle held. A reconstruction may have been missed.", "The remaining notes are on the crystal's structure and ground state.", "In our tests on oxides of divalent Mn or Ni, the gap in r²SCAN with a U was mostly too narrow, by up to 1.8 eV.", "r²SCAN+U can choose the wrong magnetic order, or give one to a crystal that really has none."], "structure": {"cell": {"a": 5.767, "c": 7.084}, "sites": [["Ba", "1a", 0, 0, 0], ["Ba", "2d", "1/3", "2/3", 0.3357], ["Ni", "1b", 0, 0, 0.5], ["Nb", "2d", "1/3", "2/3", 0.8214], ["O", "3e", 0.5, 0, 0], ["O", "6i", 0.1713, 0.8287, 0.6741]], "relaxed_in": "r²SCAN+U (U = 2.4 eV on Ni)", "starting_structure": "a calculated one from the Open Quantum Materials Database", "slab": {"atoms": 150, "thickness_A": 20.4, "surface_cell": {"a": 9.13, "b": 11.53, "gamma": 108.4}}}, "values": {"mean_surface_energy_J_per_m2": 1.18, "ionisation_energy_eV": [5.58, 5.62], "electron_affinity_eV": [2.23, 2.27], "ionisation_energy_hse06_eV": [6.26, 6.3], "electron_affinity_hse06_eV": [1.94, 1.98], "filled_surface_states_above_valence_top_eV": 0.16, "empty_surface_states_below_conduction_bottom_eV": 0.8, "mean_tensile_surface_stress_averaged_over_directions_N_per_m": -0.5, "outer_atoms_move_out_from_slab_middle_A": [{"O": -0.34, "Ni": -0.52}, {"O": -0.34, "Ni": -0.52}], "moment_within_spheres_of_topmost_atoms_μB": [{"Ni": 1.52}, {"Ni": 1.52}], "their_moment_within_spheres_in_the_crystal_μB": [{"Ni": 1.73}, {"Ni": 1.73}]}, "ground_state": {"method": "r²SCAN+U", "program": "dft", "energy_above_hull_meV_per_atom": 0, "magnetic_order": "antiferromagnetic"}, "run_times": {"this_property": ["The learned potential PET-OMat, first guess at the structure, which DFT may not use (30 atoms): 11 s on 4 vCPUs (AMD EPYC).", "The learned potential PET-OMat, screening and relaxations of candidate slabs, 4 runs: from 73 s (at most 96 atoms, 1 face) to 4.8 min (at most 96 atoms, 8 faces) on 16 vCPUs, summing to 13 min.", "r²SCAN+U relaxation in a fixed cell, 6 runs (spin-polarised, cell with vacuum): from 89 s (60 atoms, 6 k-points, 6 steps) to 6.6 min (150 atoms, 4 k-points, 7 steps) on 16 vCPUs (AMD EPYC), summing to 19 min.", "r²SCAN+U single point, 14 runs (spin-polarised): from 9 s (30 atoms, 40 k-points) to 7.6 min (150 atoms, 6 k-points, cell with vacuum) on 16 vCPUs (AMD EPYC), summing to 30 min.", "r²SCAN+U single point (150 atoms, 30 k-points, spin-polarised, cell with vacuum): 40 min on 32 vCPUs (Intel Xeon).", "r²SCAN+U single point with band energies, 5 runs (spin-polarised): from 10 s (30 atoms, 18 k-points, bands at 1 k-point) to 14 min (150 atoms, 6 k-points, bands at 14 k-points, cell with vacuum) on 16 vCPUs (AMD EPYC), summing to 27 min.", "HSE06 single point with band energies (30 atoms, 18 k-points, bands at 4 k-points, spin-polarised): 60 s on 16 vCPUs (AMD EPYC).", "HSE06 single point (60 atoms, 3 k-points, spin-polarised, cell with vacuum): 36 min on 16 vCPUs (AMD EPYC).", "HSE06 single point (90 atoms, 4 k-points, spin-polarised, cell with vacuum): 6.3 h on 32 vCPUs (Intel Xeon).", "HSE06 single point, unfinished (60 atoms, 6 k-points, spin-polarised, cell with vacuum): 10 h on 16 vCPUs (AMD EPYC).", "Together these used 417 vCPU-hours.", "These runs were for 3 cuts of its faces together."]}}